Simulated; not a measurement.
{"formula": "RbMgPuBr6", "space_group": "P-31c", "property": "magnetic ground state among collinear orders", "method": {"name": "r²SCAN+rVV10", "program": "dft", "known_error": "On compounds of Ce, Yb and the actinides in our tests, it told rightly whether a magnet has a net moment or is an antiferromagnet in 29 of 41, and gave moments to 30 of 43 that have no magnetic order."}, "notes": ["The moments are spins alone, and a site's is that within a sphere whose radius is about 0.4 of its atom's shortest bond.", "The values with spin–orbit coupling rest on a further run, with no atom moved and the spins started along c. All the others leave it out. A small change in an actinide's spin doesn't show that the coupling matters little.", "A partly filled 5f shell has several states in r²SCAN, and a calculation can end in one that is up to 0.1 eV per atom above the lowest, with another gap and another ranking of the magnetic orders.", "The moments on plutonium are the spins alone, without the orbital moment, which opposes the spin and is usually as large or larger. The real moments on plutonium, and their order, may be quite different, or they may vanish. With five 5f electrons plutonium's real moment is about 1 μB at most, and with six it is zero, so a larger spin here doesn't mean a larger real moment.", "r²SCAN puts the filled 5f levels of plutonium too high and the empty ones too low, so the real gap may be much wider than r²SCAN's, as it was by 1.5 to 2 eV in our tests of three dioxides.", "With spin–orbit coupling a gap in r²SCAN+rVV10 is usually too narrow, so it needn't be nearer the real one than the gap without."], "caution": "Some of these results are doubtful; see the notes after them.", "values": {"magnetic_order": "ferromagnetic", "kind_of_order_is_decided_in_this_method": false, "net_moment_μB_per_formula_unit": 5.0, "magnetisation_T": 0.18, "site_moments_μB": {"Pu": 4.8}, "with_spin_orbit": {"sizes_of_spin_moments_μB": {"Pu": 4.64}, "net_spin_moment_μB_per_formula_unit": 4.86}, "without_it_on_the_same_k_points": {"sizes_of_spin_moments_μB": {"Pu": 4.8}, "net_spin_moment_μB_per_formula_unit": 5.0}, "list_of_orders_from_another_structure_or_filling": [{"order": "parallel spins", "energy_meV_per_magnetic_atom": 0}, {"order": "spins opposed in none of the Pu–Pu pairs at 7.23 Å and all at 8.30 Å", "energy_meV_per_magnetic_atom": 0.0}, {"order": "spins opposed in none of the Pu–Pu pairs at 7.23 Å and half at 8.30 Å", "energy_meV_per_magnetic_atom": 0.0}, {"order": "spins opposed in 2/3 of the Pu–Pu pairs at 7.23 Å and all at 8.30 Å", "energy_meV_per_magnetic_atom": 0.5}]}, "structure": {"cell": {"a": 7.233, "c": 14.37}, "sites": [["Rb", "2b", 0, 0, 0], ["Mg", "2c", "1/3", "2/3", 0.25], ["Pu", "2d", "2/3", "1/3", 0.25], ["Br", "12i", 0.0205, 0.3823, 0.1399]], "relaxed_in": "r²SCAN+rVV10", "starting_structure": "a calculated one from the Alexandria database"}, "ground_state": {"method": "r²SCAN+rVV10", "program": "dft", "energy_above_hull_meV_per_atom": 50}, "notes_on_the_results": {"notes": ["By their coarse meshes of k-points, the list's energies can be several meV off.", "The runs in the list of orders had another structure, spin state or filling of the orbitals than the ground state, so their energies don't measure the coupling of its spins.", "The magnetic order is undecided, since the lowest states are too close to rank with confidence. One of them has opposed spins and no net moment, and the values are for another.", "This is the lowest state found from 15 collinear starts. The list's distances and energies, per Pu, are from rougher runs with fewer k-points, on one structure close to the final one. With the two compared states relaxed and with the full k-points, the best other state lies within 0.1 meV per Pu of it. The list leaves out further states, from +1.5 up.", "Parallel spins gain 271 meV per Pu on leaving the crystal's symmetry, under which the electrons share a degenerate level's orbitals equally. That comes from filling some of those orbitals rather than others, together with the distortion, and mostly from the filling if the atoms hardly move.", "Spin–orbit coupling, which the search of orders leaves out, splits an f shell's levels by itself, so the real crystal may gain nothing by distorting.", "A distortion to a lower symmetry strains the crystal by up to 0.2% and shifts atoms by up to 0.02 Å, which is averaged out in the structure that is given."]}}